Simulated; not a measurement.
{"formula": "CrN", "space_group": "Cmcm", "property": "effective masses", "method": {"name": "r²SCAN without spin–orbit coupling or phonons, as the bare bands' conductivity masses, averaged over each edge's carriers at 300 K", "program": "The DFT code and BoltzTraP2 26.3.1", "known_error": "We have no test on magnets, whose masses depend strongly on the functional."}, "notes": ["A carrier's mass is the harmonic mean over directions.", "The distance to the next band is the least at one k-point, among the states within 0.1 eV of the edge.", "The moments are held in their order, which a real crystal may have lost at 300 K. Another order, even of nearly the same energy, can halve or double a heavy mass.", "The magnetic cell is 4 times as large as the crystal's primitive cell. That folds the bands, so the next band can be the same one, brought from another wavevector.", "The remaining notes are on the crystal's structure and ground state.", "The crystal's structure is within 0.1 Å of space group P6_3/mmc.", "r²SCAN can choose the wrong magnetic order, or give one to a crystal that really has none."], "caution": "Some of these results are doubtful; see the notes after them.", "values": {"electron_mass_mₑ": 1.1, "electron_masses_by_direction_mₑ": {"along c": 0.42, "along a": 7.6, "along b": 8.8}, "electron_density_of_states_mass_mₑ": 6.1, "effective_density_of_conduction_states_at_300_K_per_cm3": 3.8e+20, "distance_to_the_next_conduction_band_of_its_spin_eV": 0.0, "hole_mass_mₑ": 2.7, "hole_masses_by_direction_mₑ": {"along a": 2.1, "along c": 2.9, "along b": 3.4}, "hole_density_of_states_mass_mₑ": 5.7, "effective_density_of_valence_states_at_300_K_per_cm3": 3.4e+20, "distance_to_the_next_valence_band_of_its_spin_eV": 0.0}, "structure": {"cell": {"a": 2.844, "b": 4.992, "c": 4.983}, "sites": [["Cr", "4a", 0, 0, 0], ["N", "4c", 0, 0.3297, 0.25]], "relaxed_in": "r²SCAN", "starting_structure": "a calculated one from the Open Quantum Materials Database"}, "ground_state": {"method": "r²SCAN", "program": "dft", "energy_above_hull_meV_per_atom": 22, "magnetic_order": "antiferromagnetic"}, "notes_on_the_results": {"notes": ["HSE06 puts a band edge in another valley, so the masses may differ from these.", "The gap of these bands, 1.25 eV, is well under HSE06's, 2.46, but HSE06 can overstate the gaps of such compounds, so either may be the nearer.", "The remaining notes are on the crystal's structure and ground state.", "The crystal's relaxation began in space group Pnma with 8 atoms in the primitive cell, and ended within 0.03 Å of the higher symmetry of space group Cmcm.", "The crystal lies 22 meV per atom above another structure of this formula, a measured one (COD 9016422) in space group Fm-3m.", "In its magnetic order, a distortion shifts atoms by up to 0.06 Å, which is averaged out in the structure that is given.", "Without a U, the gap in r²SCAN of a compound with moments on an open d shell can be several times too narrow."]}, "run_times": {"this_property": ["r²SCAN single point with band energies, 7 runs (16 atoms, 256 k-points, spin-polarised): from 7 s (bands at 2 k-points) to 24 s (bands at 320 k-points) on 16 vCPUs (AMD EPYC), summing to 1.8 min.", "BoltzTraP2, band interpolation and Boltzmann transport (16 atoms, 20 bands, 814 irreducible k-points): 55 s on 4 vCPUs (AMD EPYC).", "Together these used 32 vCPU-minutes."]}}